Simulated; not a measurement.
{"formula": "K2PtS15", "space_group": "Cc", "property": "spin–orbit splittings at the band edges", "method": {"name": "r²SCAN with spin–orbit coupling", "program": "dft", "known_error": "In our tests on 11 semiconductors with no atom heavier than tellurium, r²SCAN's split-off energies were typically 5% under the measured ones (in Carrier and Wei, arXiv:cond-mat/0403409), while its gaps are usually too narrow, and its spin splittings have had only one test against measurement (Sakano et al., arXiv:1205.3005)."}, "notes": ["The bands, and so the gap, were made self-consistent with spin–orbit coupling, with no atom moved.", "Coordinates of k are in the reciprocal axes of the conventional cell.", "The remaining notes are on the crystal's structure and ground state.", "The gap in r²SCAN+rVV10 is typically 20 to 30% too narrow, by our tests."], "values": {"r²SCAN_gap_without_the_coupling_eV": 2.01, "r²SCAN_gap_with_the_coupling_eV": 2.0, "valence_top_at": "near k = (0, 0, 0.08)", "conduction_bottom_at": "near k = (0.46, 0.46, −0.5)", "valence_spin_splitting_meV": 14, "valence_spin_splitting_coefficient_α_eV_Å": 0.16, "conduction_spin_splitting_meV": 6, "conduction_spin_splitting_coefficient_α_eV_Å": 0.09}, "structure": {"cell": {"a": 14.998, "b": 9.765, "c": 12.235, "beta": 92.16}, "sites": [["K", "4a", 0, 0.0643, 0], ["K", "4a", 0.0979, 0.3386, 0.2425], ["Pt", "4a", 0.2224, 0.2869, 0.6036], ["S", "4a", 0.0706, 0.2897, 0.8238], ["S", "4a", 0.0912, 0.3996, 0.526], ["S", "4a", 0.1493, 0.0782, 0.6535], ["S", "4a", 0.1877, 0.376, 0.7815], ["S", "4a", 0.232, 0.0851, 0.1388], ["S", "4a", 0.2387, 0.124, 0.9714], ["S", "4a", 0.2444, 0.2074, 0.4208], ["S", "4a", 0.292, 0.4983, 0.5507], ["S", "4a", 0.3198, 0.035, 0.425], ["S", "4a", 0.3283, 0.4057, 0.1921], ["S", "4a", 0.3658, 0.1993, 0.6648], ["S", "4a", 0.3998, 0.3042, 0.8035], ["S", "4a", 0.4445, 0.4953, 0.7505], ["S", "4a", 0.4674, 0.1136, 0.2365], ["S", "4a", 0.4796, 0.1928, 0.0798]], "relaxed_in": "r²SCAN+rVV10", "starting_structure": "a calculated one from the Materials Project"}, "ground_state": {"method": "r²SCAN+rVV10", "program": "dft", "energy_above_hull_meV_per_atom": 15, "magnetic_order": "none"}, "notes_on_the_results": {"notes": ["Without the coupling, neither edge is a threefold level that lies clear of the other bands, so no split-off energy is given.", "Spins at the valence edge: the band's two branches lie 14 meV apart. The edge lies 0.043 Å⁻¹ from Γ, where time reversal makes them meet, and 4.1 meV higher than the band there. Near Γ they part by 2αk, with a linear coefficient α of 0.16 eV Å roughly along [0 0 1], 0.05 along [0 1 0], and next to nothing at right angles to both. The spins keep mostly to one axis, along [0 1 0]. Their component along it makes up 93% of their squared length, with each direction of k weighted by its splitting squared. Rashba's pattern makes up 75% of the spins' squared length, with the same weights.", "Spins at the conduction edge: the band's two branches lie 5.9 meV apart. The edge lies 0.032 Å⁻¹ from the zone-boundary point k = (0.5, 0.5, −0.5), where time reversal makes them meet, and 1.6 meV lower than the band there. Near that point they part by 2αk, with a linear coefficient α of 0.09 eV Å roughly along [1 3 0], under 0.05 roughly along [1 −1 −2], and next to nothing at right angles to both. The spins mix Rashba's pattern with Dresselhaus's. Their component along any one axis makes up at most 78% of their squared length, with each direction of k weighted by its splitting squared. The points that are equivalent to it, or nearly, have other axes, and over them all the share is 49%. Rashba's pattern makes up 27% of the spins' squared length, with the same weights."]}, "run_times": {"this_property": ["r²SCAN single point, 2 runs (36 atoms): 12 s (16 k-points) and 25 s (48 k-points) on 16 vCPUs (AMD EPYC).", "r²SCAN single point with band energies, 3 runs (36 atoms, 16 k-points): from 21 s (bands at 30 k-points) to 55 s (bands at 49 k-points) on 16 vCPUs (AMD EPYC), summing to 2.0 min.", "r²SCAN+SOC single point with band energies (36 atoms, 16 k-points, with a search for the band edges over many further k-points): 3.3 min on 16 vCPUs (AMD EPYC).", "Together these used 94 vCPU-minutes."]}}